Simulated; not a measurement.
{"formula": "YPt5Ge", "space_group": "P4/mmm", "property": "relaxed structure and formation energy", "method": {"name": "r²SCAN", "program": "our DFT code", "known_error": "On alloys and other crystals with few anions or none in our tests, it missed measured formation enthalpies by 0.05 eV per atom and volumes by 1.5% on average. Its competing phases and elements may have used any of our builds. Put on one zero, their energies agreed within 0.13 meV per atom in nine of ten, but about one magnetic run in fifty ended in another state."}, "notes": ["A learned potential took the relaxation's first steps, and DFT finished it. No distortion of lower symmetry was looked for, except any that an order of spins or orbitals brings, so the crystal may be unstable against one.", "The values with spin–orbit coupling rest on a further run, with no atom moved. All the others leave it out. In our tests on six compounds, our DFT code and VASP differed by 0.01 eV per atom on average in the coupling's effect on the formation energy.", "The hull is built from a list of measured and predicted phases of these elements, in the same method. Most of those were relaxed by a learned potential and then loosely by DFT, which in a few left the potential's cell as it was.", "In our tests the cohesive energies of 22 transition metals missed by 0.4 eV per atom on average, and a compound carries its elements' errors in proportion.", "The states at the Fermi level are averaged over about 0.1 eV.", "A label such as Pt1 counts that element's sites, in the structure's order.", "The formation energy is relative to hcp Y (ferromagnetic in r²SCAN, unlike the real metal; the moments lower that metal by about 40 meV per Y atom), fcc Pt and diamond Ge.", "Our list of phases has no other structure of this formula, so none was compared."], "structure": {"cell": {"a": 4.042, "c": 7.251}, "sites": [["Y", "1a", 0, 0, 0], ["Pt", "1c", 0.5, 0.5, 0], ["Pt", "4i", 0, 0.5, 0.2911], ["Ge", "1d", 0.5, 0.5, 0.5]], "relaxed_in": "r²SCAN", "before_relaxation": {"source": "a guess, made by putting other elements into another crystal's structure, and relaxing or resizing it with learned potentials", "space_group": "P4/mmm", "cell": {"a": 4.047, "c": 7.302}, "sites": [["Y", "1a", 0, 0, 0], ["Pt", "1c", 0.5, 0.5, 0], ["Pt", "4i", 0, 0.5, 0.2932], ["Ge", "1d", 0.5, 0.5, 0.5]]}}, "values": {"formation_energy_eV_per_atom": -0.842, "energy_above_hull_meV_per_atom": 0, "cohesive_energy_eV_per_atom": 6.04, "band_gap_eV": 0.0, "states_at_fermi_level_per_eV_per_atom": 0.23, "unenhanced_sommerfeld_coefficient_mJ_per_K2_per_mol_of_atoms": 0.53, "density_g_per_cm3": 15.94, "volume_Å3_per_atom": 16.93, "magnetic_order": "none", "formation_energy_with_spin_orbit_eV_per_atom": -0.79, "band_gap_with_spin_orbit_eV": 0.0, "states_at_fermi_level_with_spin_orbit_per_eV_per_atom": 0.26, "dimensions_of_bonding": 3, "is_polar": false, "nearest_neighbours_Å": {"Pt–Ge": 2.53, "Y–Pt": 2.86}, "neighbours": {"Y": "12 Pt (4 at 2.86 and 8 at 2.92 Å) [cuboctahedron]", "Pt1": "4 Y at 2.86 Å and 8 Pt at 2.92 Å [cuboctahedron]", "Pt2": "2 Ge at 2.53 Å (106° apart), 7 Pt (4 at 2.86, 2 at 2.92 and 1 at 3.03 Å) and 2 Y at 2.92 Å", "Ge": "8 Pt at 2.53 Å [cube]"}, "lowest_mixture_of_other_formulas": [{"formula": "YPt7Ge2", "space_group": "I4/mmm", "share_of_atoms": 0.714, "formation_energy_eV_per_atom": -0.708, "structure_is_from": "Alexandria"}, {"formula": "YPt3", "space_group": "Pm-3m", "share_of_atoms": 0.286, "formation_energy_eV_per_atom": -1.057, "structure_is_from": "the Materials Project"}], "energy_above_that_mixture_meV_per_atom": -35}, "notes_on_the_results": {"notes": ["The relaxed crystal is itself among the listed phases, one built by analogy with a form of YPt₅Si.", "No lower state came from starting with parallel spins."]}, "run_times": {"relaxation_and_ground_state": ["The learned potential PET-MAD, first guess at the structure, which DFT may not use (7 atoms): 12 s on 4 vCPUs (AMD EPYC).", "Our DFT code, r²SCAN single point, 5 runs (7 atoms): from 6 s (294 k-points, light settings) to 13 s (720 k-points) on 4 vCPUs (AMD EPYC), summing to 45 s.", "Our DFT code, r²SCAN relaxation (7 atoms, 300 k-points, 5 steps): 13 s on 4 vCPUs (AMD EPYC).", "Our DFT code, r²SCAN single point with band energies (7 atoms, 384 k-points, bands at 175 k-points): 16 s on 4 vCPUs (Intel Xeon).", "Our DFT code, r²SCAN single point with density of states (7 atoms, 144 k-points, 1,152-point k-mesh for the density of states): 13 s on 4 vCPUs (Intel Xeon).", "Our DFT code, r²SCAN+SOC single point with density of states (7 atoms, 144 k-points, 1,152-point k-mesh for the density of states): 17 s on 16 vCPUs (AMD EPYC).", "Together these used 11 vCPU-minutes."]}}